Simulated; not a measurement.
{"formula": "Rb2CuVS4", "space_group": "Fddd", "property": "infrared spectrum", "method": {"name": "r²SCAN+rVV10, from the harmonic vibrations at Γ and the Born charges, with the response to a field in r²SCAN", "program": "dft", "known_error": "In our tests of r²SCAN on 200 measured infrared and Raman lines of 41 crystals, half of the frequencies were within 1.6% and nine in ten within 7%, soft ones worst, but no intensity was compared with a measurement."}, "notes": ["By symmetry, the optical modes are 4Ag + 6B1g + 7B2g + 7B3g, seen in Raman spectra alone; 5B1u + 6B2u + 6B3u, seen in infrared spectra alone; and 4Au, seen in neither.", "Only a few kinds of bond are examined in naming a mode's motion, so it may also stretch others.", "The lines are at their harmonic, transverse frequencies. Stability away from Γ wasn't calculated. Intensities are areas, averaged over directions and for a mole of the formula as it's written. A relative one has the largest as 100, and is null where symmetry forbids the line. Brackets give the direction of the field that is absorbed. Only the main shares of the kinetic energy are given.", "The remaining notes are on the crystal's structure and ground state.", "r²SCAN+rVV10 puts Cu's and Ag's filled d levels too high, so such a compound's gap is typically 0.6 to 1.1 eV too narrow, and can close."], "structure": {"origin_choice": 2, "cell": {"a": 5.405, "b": 13.221, "c": 23.186}, "sites": [["Rb", "16g", 0.125, 0.125, 0.4462], ["Cu", "8a", 0.125, 0.125, 0.125], ["V", "8b", 0.125, 0.125, 0.625], ["S", "32h", 0.1073, 0.2801, 0.9286]], "relaxed_in": "r²SCAN+rVV10", "starting_structure": "a measured one from the Crystallography Open Database"}, "values": {"infrared_active_lines": 17, "strongest_line_cm-1": 468, "its_intensity_km_per_mol": 690, "total_intensity_km_per_mol": 1402, "highest_polar_longitudinal_frequency_cm-1": 498, "lines": [{"frequency_cm-1": 25, "symmetry": "B3g", "relative_intensity": null, "raman_active": true, "kinetic_energy": "Rb 48%, S 30%"}, {"frequency_cm-1": 35, "symmetry": "B2g", "relative_intensity": null, "raman_active": true, "kinetic_energy": "S 34%, Rb 28%, Cu 24%"}, {"frequency_cm-1": 55, "symmetry": "B3g", "relative_intensity": null, "raman_active": true, "kinetic_energy": "Rb 51%, S 34%"}, {"frequency_cm-1": 59, "symmetry": "B3u (∥ a)", "relative_intensity": 0, "raman_active": false, "kinetic_energy": "Rb 72%, S 26%"}, {"frequency_cm-1": 64, "symmetry": "B2u (∥ b)", "relative_intensity": 1, "raman_active": false, "kinetic_energy": "Rb 87%"}, {"frequency_cm-1": 65, "symmetry": "B2g", "relative_intensity": null, "raman_active": true, "kinetic_energy": "Rb 98%"}, {"frequency_cm-1": 65, "symmetry": "B1g", "relative_intensity": null, "raman_active": true, "kinetic_energy": "Cu 38%, S 29%, Rb 23%"}, {"frequency_cm-1": 77, "symmetry": "B1g", "relative_intensity": null, "raman_active": true, "kinetic_energy": "Rb 76%, Cu 16%"}, {"frequency_cm-1": 78, "symmetry": "Ag", "relative_intensity": null, "raman_active": true, "kinetic_energy": "Rb 98%"}, {"frequency_cm-1": 84, "symmetry": "B1u (∥ c)", "relative_intensity": 6, "raman_active": false, "kinetic_energy": "Rb 49%, Cu 36%"}, {"frequency_cm-1": 87, "symmetry": "B3u (∥ a)", "relative_intensity": 0, "raman_active": false, "kinetic_energy": "S 76%, Rb 24%"}, {"frequency_cm-1": 89, "symmetry": "Au", "relative_intensity": null, "raman_active": false, "kinetic_energy": "Rb 99%"}, {"frequency_cm-1": 92, "symmetry": "B3g", "relative_intensity": null, "raman_active": true, "kinetic_energy": "S 56%, Rb 42%"}, {"frequency_cm-1": 93, "symmetry": "B3u (∥ a)", "relative_intensity": 6, "raman_active": false, "kinetic_energy": "Rb 62%, S 16%"}, {"frequency_cm-1": 95, "symmetry": "B2u (∥ b)", "relative_intensity": 8, "raman_active": false, "kinetic_energy": "Rb 64%, Cu 20%"}, {"frequency_cm-1": 98, "symmetry": "B3g", "relative_intensity": null, "raman_active": true, "kinetic_energy": "Rb 59%, S 27%"}, {"frequency_cm-1": 99, "symmetry": "B2g", "relative_intensity": null, "raman_active": true, "kinetic_energy": "Rb 73%"}, {"frequency_cm-1": 115, "symmetry": "B1u (∥ c)", "relative_intensity": 3, "raman_active": false, "kinetic_energy": "S 48%, Cu 25%, V 17%"}, {"frequency_cm-1": 118, "symmetry": "B1g", "relative_intensity": null, "raman_active": true, "kinetic_energy": "S 58%, Cu 23%, V 18%"}, {"frequency_cm-1": 120, "symmetry": "B2g", "relative_intensity": null, "raman_active": true, "kinetic_energy": "S 47%, Cu 39%"}, {"frequency_cm-1": 124, "symmetry": "B2u (∥ b)", "relative_intensity": 3, "raman_active": false, "kinetic_energy": "S 45%, Cu 34%"}, {"frequency_cm-1": 184, "symmetry": "B2u (∥ b)", "relative_intensity": 0, "raman_active": false, "kinetic_energy": "S 78%, V 19%"}, {"frequency_cm-1": 185, "symmetry": "B1u (∥ c)", "relative_intensity": 0, "raman_active": false, "kinetic_energy": "S 77%, V 19%"}, {"frequency_cm-1": 185, "symmetry": "Au", "relative_intensity": null, "raman_active": false, "kinetic_energy": "S 100%"}, {"frequency_cm-1": 185, "symmetry": "Ag", "relative_intensity": null, "raman_active": true, "kinetic_energy": "S 98%"}, {"frequency_cm-1": 186, "symmetry": "B1g", "relative_intensity": null, "raman_active": true, "kinetic_energy": "S 74%, V 23%"}, {"frequency_cm-1": 193, "symmetry": "B2g", "relative_intensity": null, "raman_active": true, "kinetic_energy": "S 76%, V 21%"}, {"frequency_cm-1": 204, "symmetry": "B3u (∥ a)", "relative_intensity": 5, "raman_active": false, "kinetic_energy": "Cu 61%, S 29%"}, {"frequency_cm-1": 207, "symmetry": "B3g", "relative_intensity": null, "raman_active": true, "kinetic_energy": "Cu 60%, S 28%"}, {"frequency_cm-1": 246, "symmetry": "B1u (∥ c)", "relative_intensity": 1, "raman_active": false, "kinetic_energy": "S 80%, Cu 20%", "motion": "stretches Cu–S"}, {"frequency_cm-1": 247, "symmetry": "B1g", "relative_intensity": null, "raman_active": true, "kinetic_energy": "S 81%, Cu 19%", "motion": "stretches Cu–S"}, {"frequency_cm-1": 249, "symmetry": "B2g", "relative_intensity": null, "raman_active": true, "kinetic_energy": "S 79%, Cu 20%", "motion": "stretches Cu–S"}, {"frequency_cm-1": 249, "symmetry": "B2u (∥ b)", "relative_intensity": 1, "raman_active": false, "kinetic_energy": "S 79%, Cu 20%", "motion": "stretches Cu–S"}, {"frequency_cm-1": 286, "symmetry": "Ag", "relative_intensity": null, "raman_active": true, "kinetic_energy": "S 100%", "motion": "stretches Cu–S"}, {"frequency_cm-1": 287, "symmetry": "Au", "relative_intensity": null, "raman_active": false, "kinetic_energy": "S 100%", "motion": "stretches Cu–S"}, {"frequency_cm-1": 296, "symmetry": "B3u (∥ a)", "relative_intensity": 0, "raman_active": false, "kinetic_energy": "S 83%", "motion": "stretches Cu–S"}, {"frequency_cm-1": 298, "symmetry": "B3g", "relative_intensity": null, "raman_active": true, "kinetic_energy": "S 82%", "motion": "stretches Cu–S"}, {"frequency_cm-1": 414, "symmetry": "Au", "relative_intensity": null, "raman_active": false, "kinetic_energy": "S 100%", "motion": "stretches V–S"}, {"frequency_cm-1": 416, "symmetry": "Ag", "relative_intensity": null, "raman_active": true, "kinetic_energy": "S 100%", "motion": "stretches V–S"}, {"frequency_cm-1": 468, "symmetry": "B3u (∥ a)", "relative_intensity": 100, "raman_active": false, "kinetic_energy": "V 58%, S 41%", "motion": "stretches V–S"}, {"frequency_cm-1": 470, "symmetry": "B2u (∥ b)", "relative_intensity": 40, "raman_active": false, "kinetic_energy": "V 51%, S 48%", "motion": "stretches V–S"}, {"frequency_cm-1": 475, "symmetry": "B3g", "relative_intensity": null, "raman_active": true, "kinetic_energy": "V 56%, S 43%", "motion": "stretches V–S"}, {"frequency_cm-1": 475, "symmetry": "B1u (∥ c)", "relative_intensity": 26, "raman_active": false, "kinetic_energy": "S 50%, V 49%", "motion": "stretches V–S"}, {"frequency_cm-1": 478, "symmetry": "B2g", "relative_intensity": null, "raman_active": true, "kinetic_energy": "S 50%, V 49%", "motion": "stretches V–S"}, {"frequency_cm-1": 488, "symmetry": "B1g", "relative_intensity": null, "raman_active": true, "kinetic_energy": "S 52%, V 47%", "motion": "stretches V–S"}]}, "ground_state": {"method": "r²SCAN+rVV10", "program": "dft", "energy_above_hull_meV_per_atom": 0, "magnetic_order": "none"}, "notes_on_the_results": {"notes": ["The Born charges, as means over directions and each element's atoms, are 1.28 for Rb, 0.11 for Cu, 2.21 for V and −1.22 for S. A line's dipole needn't follow from the mean Born charges, since their principal values run from −0.33 to 0.34 for Cu, from 1.28 to 3.61 for V and from −2.61 to −0.44 for S."]}, "run_times": {"this_property": ["r²SCAN+rVV10 finite-difference Γ-point phonons with their ground state (16 atoms, 40 k-points): 64 s on 16 vCPUs (AMD EPYC).", "r²SCAN DFPT permittivity and Born charges with their ground state (16 atoms, 40 k-points, further k-points of its own for the field's response): 20 s on 16 vCPUs (AMD EPYC).", "Together these used 22 vCPU-minutes."]}}